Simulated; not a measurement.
{"formula": "BaGa2Si2O8", "space_group": "C2/c", "property": "point defect", "of": {"defect": "K on Ba's site"}, "method": {"name": "r²SCAN supercell at one k-point, searched from several starting structures in PBEsol, corrected for its size, and set against HSE06's band edges", "program": "VASP 6.6.1, with our DFT code for the band edges and the permittivity, and pydefect 0.10.1 for the correction", "known_error": "Twenty-four acceptors' levels were 0.26 eV from measured ones on average, and mostly too deep, and localised holes were up to 0.8 eV too deep; formation energies were 0.5 eV off for Schottky and Frenkel pairs, nearly all in halides, and a like calculation of neutral oxygen vacancies was 0.8 eV off."}, "notes": ["Charges from +1 to −1 were calculated, in a supercell of 104 atoms whose images lie 12.0 Å apart. There, at one mean-value k-point, away from Γ, VASP relaxed ten defect structures with PBEsol, and then, with r²SCAN, the best at each charge that the defect held. A relaxation stops, often at its first step in the second functional, once it is predicted to gain under 4 meV more in the first or 8 meV in the second, and that gain is counted. One that runs out of steps may have up to 50 meV left. The size correction (after Kumagai and Oba) uses a static permittivity of 6.3 to 9.7 by axis.", "The remaining notes are on the crystal's structure and ground state.", "A real form can lie above another if it is made at high pressure or temperature. DFT can also misrank two forms, as r²SCAN puts rutile above anatase, and hcp Co above bcc.", "The gap in r²SCAN is typically 20 to 30% too narrow, by our tests."], "caution": "Some of these results are doubtful; see the notes after them.", "structure": {"cell": {"a": 13.497, "b": 13.243, "c": 8.75, "beta": 100.86}, "sites": [["Ba", "8f", 0.1861, 0.2499, 0.2157], ["Ga", "8f", 0.0762, 0.1239, 0.534], ["Ga", "8f", 0.1301, 0.434, 0.886], ["Si", "8f", 0.0766, 0.3621, 0.5204], ["Si", "8f", 0.1444, 0.0706, 0.9046], ["O", "8f", 0.0447, 0.3676, 0.9917], ["O", "8f", 0.0604, 0.1172, 0.9967], ["O", "8f", 0.1072, 0.2496, 0.4689], ["O", "8f", 0.1159, 0.4308, 0.3894], ["O", "8f", 0.1353, 0.051, 0.3984], ["O", "8f", 0.1376, 0.3838, 0.6951], ["O", "8f", 0.1425, 0.1187, 0.7341], ["O", "8f", 0.2499, 0.1159, 0.0043]], "relaxed_in": "r²SCAN", "starting_structure": "a measured one from the Crystallography Open Database"}, "values": {"host_band_gap_eV": 6.0, "stable_charges": [0, -1], "further_charges_may_be_stable": true, "transition_levels": [{"charges": "0/-1", "above_valence_band_eV": 1.59, "below_conduction_band_eV": 4.41, "kind": "hole localised at the defect"}], "formation_energy_with_fermi_level_at_valence_band_top_eV": {"0": 1.83, "-1": 3.42}, "formation_energy_with_fermi_level_in_mid_gap_eV": 0.42, "growth_for_these_energies": {"favours_the_defect": "most", "chemical_potentials_from_elements_at_0_K_eV": {"K": -2.91, "Ba": -6.16}, "in_equilibrium_with": ["O₂ gas at 1000 K and 1 bar", "solid Ga₂O₃ from the Materials Project", "solid KGaSi₃O₈ (structure by analogy)", "solid KGaSiO₄ from OQMD"]}, "unpaired_electrons": {"0": 1, "-1": 0}, "capture_of_a_carrier": {"charge_before": 0, "captures": "electron", "zero_phonon_line_eV": 4.41, "relaxation_energy_eV": 1.64, "mean_phonon_energy_meV": 67, "huang_rhys_factor": 24.3, "classical_barrier_to_nonradiative_capture_eV": 1.17, "emission_peak_if_radiative_eV": 2.77, "emission_width_at_300_K_eV": 0.84}}, "ground_state": {"method": "r²SCAN", "program": "our DFT code", "energy_above_hull_meV_per_atom": 10, "magnetic_order": "none"}, "notes_on_the_results": {"notes": ["Aligned by the mean electrostatic potential, HSE06's valence-band top lies 0.84 eV below r²SCAN's, and its conduction-band bottom 0.37 eV above r²SCAN's, whose gap is 4.80 eV with the supercell's settings. Unless it is said below, a deep level stays put while those edges move, so its depth changes by that edge's shift.", "At the level (0/−1) the hole is localised on a pair of O that were 2.62 Å apart. Its energy is taken from the orbital that it empties, in the distorted cell with that orbital filled, since r²SCAN would spread it out, and moves with the valence-band top from r²SCAN to HSE06. It isn't known whether the defect can turn positive, since no starting structure put a second hole into the first one's distortion.", "At a charge of −1, it has 8 O at 2.65 to 3.18 Å, where Ba had 8 O at 2.63 to 3.08 Å. At a charge of 0 the defect has the localised hole. It is shared by two O, which close from 2.62 to 2.30 Å and hold 48% and 45% of its orbital.", "At a charge of 0 the defect can capture an electron from the conduction-band bottom, which frees 4.41 eV. The atoms then move, by 4.5 amu^½ Å in mass-weighted distance, and give 1.64 eV to phonons, so the emission peaks at 2.77 eV. Of that relaxation, 0.39 eV is the correction for the cell's size, mostly for the ions' polarisation beyond it. The motion and its forces are only those within the cell. By the forces that set off that motion, the phonons' mean energy is 67 meV, and so the Huang–Rhys factor is 24. That makes the band 0.78 eV wide at half its height in the cold, and 0.84 eV at 300 K. The two states' parabolas cross 1.2 eV up, which is the classical barrier to capture without light. Any error in HSE06's gap passes into these energies. Stiff modes rule the phonons' mean energy, so the Huang–Rhys factor is a lower bound. The electron is taken from its band's edge, though by this method it first traps itself in this crystal, by 0.42 eV, which would lower the zero-phonon line by as much. In our tests in GaN, this method's emission peaks were 0.15 to 0.9 eV too low.", "By this method a hole also traps itself in the perfect crystal, by 1.00 eV, so no more than the rest of its depth binds it to the defect.", "With the Fermi level at the valence-band top, the formation energy is 3.19 eV at a charge of +1. By these runs that charge is never stable, and in a larger cell the defect may not keep it.", "O₂ is taken as no richer than at 1000 K and 1 bar, and all else is at 0 K. With the Fermi level less than 2.57 eV below the conduction-band bottom its energy is below zero, so it would form until it had pushed the Fermi level back.", "Only the nearest neighbours are listed, so longer bonds may be left out. HSE06 often makes so wide a gap too narrow, by a few tenths of an eV or, in the widest, by over 2 eV, so levels may lie further from one edge or both than is given, and one just inside the true gap may be missed. The edges' error also passes into the formation energies of charged states, and of those with a shallow or localised carrier.", "The remaining notes are on the crystal's structure and ground state.", "The crystal lies 10 meV per atom above another structure of this formula, one built by analogy with a form of BaAl₂Si₂O₈, in space group P2_1/c."]}, "run_times": {"this_property": ["Our DFT code, r²SCAN single point (52 atoms, 18 k-points): 15 s on 16 vCPUs (AMD EPYC).", "Our DFT code, HSE06 single point (52 atoms, 8 k-points): 4.4 min on 32 vCPUs (AMD EPYC).", "Our DFT code, r²SCAN single point with band energies (52 atoms, 30 k-points, bands at 4 k-points): 23 s on 16 vCPUs (AMD EPYC).", "Our DFT code, r²SCAN DFPT Γ-point phonons, permittivity and Born charges with their ground state (52 atoms, 18 k-points, further k-points of its own for the field's response): 5.2 min on 16 vCPUs (Intel Xeon).", "pydefect, finite-size charge corrections, 20 runs: 2 to 3 s each on 4 vCPUs, summing to 49 s.", "Its runs, timed or not, include those on the perfect crystal, and any on an element, but not those behind its hull of competing phases."]}}